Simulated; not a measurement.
{"formula": "NiRh2B", "space_group": "Pnma", "property": "magnetic ground state among collinear orders", "method": {"name": "r²SCAN", "program": "dft", "known_error": "On metals of V to Ni other than oxides and halides in our tests, it told rightly whether a magnet has a net moment or is an antiferromagnet in 82 of 96, made strong magnets' net moments 14% too large on average, and gave moments to 13 of 22 that have no magnetic order. Its competing phases and elements may have used any of our builds. Put on one zero, their energies agreed within 0.13 meV per atom in nine of ten, but about one magnetic run in fifty ended in another state."}, "notes": ["The moments are spins alone, and a site's is that within a sphere whose radius is about 0.4 of its atom's shortest bond.", "Moments that are too large can reverse the polarisation's sign, as they do in iron.", "In our tests r²SCAN made most magnetic metals' net moments too large, a few by over half. A weak moment can be several times too large, and even a large one may not be real."], "caution": "Some of these results are doubtful; see the notes after them.", "structure": {"cell": {"a": 5.661, "b": 5.65, "c": 5.701}, "sites": [["Ni", "4c", 0.002, 0.25, -0.001], ["Rh", "8d", 0.1657, 0.002, 0.6726], ["B", "4c", 0.1184, 0.25, 0.3777]], "relaxed_in": "r²SCAN", "starting_structure": "a calculated one from the Alexandria database"}, "values": {"magnetic_order": "ferromagnetic", "kind_of_order_is_decided_in_this_method": true, "net_moment_μB_per_formula_unit": 1.82, "magnetisation_T": 0.47, "site_moments_μB": {"Ni": 0.9, "Rh": 0.48, "B": -0.04}, "spin_polarisation_at_fermi_level_percent": -56, "list_of_orders": [{"order": "parallel spins", "energy_meV_per_magnetic_atom": 0}, {"order": "spins opposed in none of the Ni–Ni pairs at 2.83 Å and half at 4.01 Å (0.4 μB on only half of the Rh)", "energy_meV_per_magnetic_atom": 19.0}, {"order": "spins opposed in all of the Ni–Ni pairs at 2.83 Å and all at 4.01 Å (no moment on Rh)", "energy_meV_per_magnetic_atom": 26}, {"order": "spins opposed in all of the Ni–Ni pairs at 2.83 Å and none at 4.01 Å (no moment on Rh)", "energy_meV_per_magnetic_atom": 28}]}, "ground_state": {"method": "r²SCAN", "program": "dft", "energy_above_hull_meV_per_atom": 21}, "notes_on_the_results": {"notes": ["By their coarse meshes of k-points, the list's energies can be several meV off.", "The polarisation is averaged over about 0.1 eV, and is negative since it favours the minority spin.", "This is the lowest state found from 12 collinear starts. The list's distances and energies, per Ni or Rh atom, are from rougher runs with fewer k-points, on the structure relaxed from parallel spins. With the two compared states relaxed and with the full k-points, the best other state lies 19.5 meV per Ni or Rh atom higher. The list leaves out further states, from +32 up."]}}